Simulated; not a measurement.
{"material": "amorphous SiO₂/largely crystalline HfO₂ with an oxide layer of 75% Sn and 25% Ca", "family": "dipole layers between amorphous silica and largely crystalline hafnia", "design": {"dopant": "Ca", "codopant": "Sn", "share": 75}, "added_cations_1e14_per_cm2": {"Ca": 1.81, "Sn": 5.44}, "method": "Learned potentials made this structure. NEP89 quenched the two films, and PET-MAD relaxed them, and then, with every mass set to 25 u, melted the middle of the stack at 5000 K, held it at 3200 K for 4.5 ps, cooled it to 1400 K in 9 ps and then to 100 K, and relaxed it. r²SCAN at 500 eV (PAW, Γ point, dipole correction) then relaxed it for up to 12 steps, towards 0.12 eV/Å. Atoms tagged 0 stayed where the potentials put them, and those tagged 2 moved as one body. The undoped stacks' and crystalline oxides' values were calculated beforehand in the DFT code, with the same PAW files. A threshold shift is the vacuum step of a blank, which is the same stack with a layer of HfO₂, less this stack's.", "check_against_measurements": "This method missed its check: for six elements, differences between mean shifts were 0.32 V off, where 0.25 was allowed and predicting no change gives 0.44. That supports a large change's direction, and not its size. The other quantities are unchecked. No measured shift was compared for Ca. No measured shift was compared for Sn.", "limits": "There is no silicon channel, gate metal or fixed charge, and the layer was put at the interface by hand. The potentials have no explicit long-range electrostatics. PET-MAD's energies favour large dipoles more than r²SCAN's do, so it probably exaggerates differences between layers. The slab's free faces can set its gap. The melt's height is fixed by an assumed volume for each oxide, which the added thickness mostly repeats.", "note": "This is one small glass. Its step scatters from glass to glass by 0.6 to 1.2 V, depending on the layer, so only the mean of many is a prediction. A state's shares are as the DFT code divides it among the atoms, and another division would give other shares.", "zero_of_the_shifts": "The blank only adds HfO₂ to HfO₂, which should shift nothing, yet its vacuum step lies 0.26 ± 0.05 V from that of the stack with no layer, for an unknown cause. So the zero of these shifts is unsure by about that much, and those from the blank were mostly more negative than the measured ones. This layer's mean shift is negative from the blank and positive from the stack with no layer, so the calculation doesn't show which way it moves a threshold.", "threshold_shift_of_all_cells_V": {"mean": -0.205, "standard_error": 0.081, "cells": 120, "mean_from_the_stack_with_no_layer": 0.043}, "r2SCAN": {"vacuum_step_hafnia_less_silica_eV": -1.084, "slab_gap_eV": 3.625, "highest_filled_state_shares": {"O": 0.96, "Si": 0.0, "Hf": 0.04, "Sn": 0.0, "Ca": 0.0}, "lowest_empty_state_shares": {"O": 0.62, "Si": 0.04, "Hf": 0.03, "Sn": 0.29, "Ca": 0.02}, "threshold_shift_V": -0.542, "largest_force_left_eV_per_angstrom": 1.041, "dopants": {"Ca": {"effective_coordination_number": 3.39, "oxygen_bond_angstrom": 2.28, "share_of_its_oxygens_on_Si": 0.75, "share_of_its_oxygens_on_Hf": 0.38}, "Sn": {"effective_coordination_number": 5.02, "oxygen_bond_angstrom": 2.033, "share_of_its_oxygens_on_Si": 0.38, "share_of_its_oxygens_on_Hf": 0.54}}, "Si_O_Si_bridges": 40, "oxygens_on_one_Si": 17, "O_O_bonds": 0}, "structure_from_the_learned_potentials": {"cell_angstrom": [10.5, 10.5, 29.0], "elements": "O Si O O O O O O O O O O O Si Si Si O O Si Si O O O O Si Si O Si Si O Si O Si O O O O Si O Si Si O O O Si O O O O O Si O O O O O O O Si O Si O Si O O Si Si Si Si O O O O Hf O O O Hf O O O Hf O O Hf O O Hf Hf O O Hf O O O O Hf O O O O Hf Hf O Hf O Hf Hf O Hf O O O Hf O O Hf O O Hf O O O Hf Hf O Hf O O O O Hf Hf O O Hf O O O O O Hf O O O O Sn O O O Ca O O Sn Sn O O Sn O Sn O Ca O O Sn O", "tags": "1001100011101111001100100000111001101100011111010110100111100001110011001211212221112211222111111221212222212112122211212211211122122112211122211111111111111111111111", "positions_angstrom": [[7.463, 9.915, 13.686], [8.002, 7.991, 6.044], [7.133, 3.147, 7.415], [7.921, 6.559, 9.512], [0.682, 4.846, 9.968], [8.863, 3.274, 5.507], [6.727, 7.056, 5.657], [1.797, 2.548, 8.494], [7.062, 9.405, 16.25], [3.232, 8.532, 10.101], [2.396, 6.374, 11.089], [3.029, 1.208, 6.58], [1.098, 7.168, 13.595], [6.814, 0.909, 13.557], [10.225, 3.956, 10.988], [2.397, 7.948, 11.361], [7.755, 9.486, 5.382], [6.931, 1.698, 5.158], [4.766, 4.566, 11.267], [7.342, 8.7, 14.78], [6.109, 5.636, 7.79], [7.339, 0.576, 7.518], [8.564, 3.879, 10.979], [2.779, 5.827, 8.395], [5.842, 5.8, 6.203], [6.678, 1.872, 8.285], [9.803, 2.257, 7.963], [6.895, 0.259, 5.96], [4.622, 9.052, 9.499], [10.216, 2.441, 13.86], [0.016, 4.046, 14.085], [10.271, 7.116, 8.175], [10.006, 3.238, 6.644], [0.896, 8.492, 11.095], [5.85, 3.34, 11.186], [5.298, 10.439, 5.962], [5.558, 5.736, 10.43], [7.34, 2.758, 11.11], [10.113, 4.796, 7.09], [2.876, 5.554, 6.796], [8.895, 7.682, 8.833], [7.326, 1.883, 9.746], [10.124, 10.498, 12.027], [4.182, 10.074, 16.387], [7.541, 3.203, 19.009], [0.155, 2.451, 10.586], [8.03, 8.326, 7.628], [3.415, 4.185, 10.364], [1.516, 6.285, 6.211], [5.192, 0.743, 13.38], [10.428, 9.728, 10.635], [4.183, 9.732, 8.127], [7.53, 1.776, 12.396], [0.881, 2.665, 5.995], [4.234, 6.1, 6.072], [9.209, 8.806, 9.99], [6.066, 7.752, 14.394], [5.188, 10.1, 10.615], [2.3, 5.275, 9.894], [3.01, 3.944, 6.602], [10.464, 6.344, 6.751], [6.355, 4.455, 5.388], [4.367, 0.51, 7.165], [0.07, 4.578, 12.455], [0.436, 0.23, 9.422], [6.3, 6.428, 9.207], [2.219, 2.569, 6.914], [7.271, 3.165, 5.802], [0.431, 1.833, 9.106], [5.697, 7.924, 9.127], [9.401, 7.14, 5.745], [5.075, 1.674, 8.068], [8.992, 2.54, 18.455], [9.231, 10.13, 23.414], [4.046, 1.762, 20.147], [2.358, 0.93, 11.903], [5.731, 8.666, 22.021], [9.281, 6.025, 19.671], [2.231, 0.889, 21.834], [2.232, 3.414, 22.023], [7.482, 0.923, 23.79], [7.596, 8.873, 18.221], [3.642, 9.922, 19.325], [2.361, 4.29, 18.165], [7.48, 7.547, 22.311], [3.979, 6.174, 23.782], [7.637, 4.712, 19.633], [4.406, 3.994, 17.705], [2.232, 10.131, 23.416], [3.982, 8.982, 23.842], [9.229, 0.883, 21.831], [5.503, 0.191, 19.862], [7.392, 2.082, 20.208], [4.746, 4.677, 15.828], [4.334, 4.762, 19.708], [6.283, 3.284, 18.007], [3.724, 8.37, 17.867], [3.981, 0.924, 23.786], [2.231, 8.664, 22.023], [7.222, 6.565, 16.781], [5.732, 6.14, 21.829], [2.464, 5.739, 19.738], [3.981, 2.299, 22.315], [9.231, 3.409, 22.026], [5.731, 4.883, 23.411], [7.478, 3.733, 23.841], [3.98, 7.55, 22.312], [0.481, 3.49, 18.43], [7.48, 8.981, 23.837], [1.734, 8.075, 15.089], [3.966, 7.262, 20.239], [0.482, 3.73, 23.841], [7.523, 7.244, 20.142], [5.732, 10.132, 23.414], [9.233, 8.66, 22.023], [0.478, 6.172, 23.791], [9.236, 0.732, 19.669], [3.57, 7.534, 15.894], [9.234, 6.133, 21.83], [2.201, 0.842, 19.695], [2.225, 6.138, 21.832], [3.982, 3.733, 23.84], [1.938, 9.472, 17.296], [0.427, 8.537, 18.405], [0.481, 7.544, 22.316], [0.361, 7.473, 16.406], [5.698, 6.376, 19.677], [7.589, 9.979, 19.987], [0.482, 8.98, 23.842], [7.48, 6.174, 23.782], [9.331, 10.006, 18.052], [2.231, 4.882, 23.414], [7.48, 2.296, 22.316], [0.285, 7.403, 20.164], [4.777, 6.296, 17.807], [0.482, 2.295, 22.315], [5.731, 3.416, 22.02], [0.601, 10.081, 19.808], [4.104, 2.172, 16.742], [0.541, 4.81, 19.942], [5.734, 0.89, 21.834], [9.231, 4.881, 23.414], [0.479, 0.921, 23.786], [9.777, 5.027, 17.73], [0.498, 2.145, 20.13], [4.421, 4.88, 12.761], [3.973, 10.389, 12.134], [8.7, 7.801, 14.714], [1.579, 1.671, 17.855], [9.294, 5.062, 14.61], [9.681, 6.869, 12.814], [2.426, 1.722, 14.545], [1.306, 4.355, 14.935], [9.181, 6.325, 16.206], [5.688, 0.888, 16.367], [5.654, 8.506, 18.742], [6.869, 1.658, 15.016], [0.919, 0.934, 13.314], [9.122, 7.48, 18.186], [2.458, 0.733, 16.247], [6.374, 0.567, 18.147], [3.336, 3.793, 14.285], [3.149, 8.628, 12.664], [1.233, 10.023, 14.788], [5.404, 6.524, 15.8], [2.146, 7.239, 18.45]]}, "structure_after_r2SCAN": {"cell_angstrom": [10.5, 10.5, 29.0], "elements": "O Si O O O O O O O O O O O Si Si Si O O Si Si O O O O Si Si O Si Si O Si O Si O O O O Si O Si Si O O O Si O O O O O Si O O O O O O O Si O Si O Si O O Si Si Si Si O O O O Hf O O O Hf O O O Hf O O Hf O O Hf Hf O O Hf O O O O Hf O O O O Hf Hf O Hf O Hf Hf O Hf O O O Hf O O Hf O O Hf O O O Hf Hf O Hf O O O O Hf Hf O O Hf O O O O O Hf O O O O Sn O O O Ca O O Sn Sn O O Sn O Sn O Ca O O Sn O", "tags": "1001100011101111001100100000111001101100011111010110100111100001110011001211212221112211222111111221212222212112122211212211211122122112211122211111111111111111111111", "positions_angstrom": [[7.378, 9.79, 13.053], [8.002, 7.991, 6.044], [7.133, 3.147, 7.415], [7.947, 6.538, 9.499], [0.859, 4.799, 10.034], [8.863, 3.274, 5.507], [6.727, 7.056, 5.657], [1.797, 2.548, 8.494], [7.018, 9.208, 15.595], [3.474, 8.613, 10.412], [2.607, 6.414, 11.0], [3.029, 1.208, 6.58], [1.369, 7.287, 12.852], [6.939, 0.849, 13.19], [10.477, 3.846, 11.017], [2.338, 7.907, 11.543], [7.755, 9.486, 5.382], [6.931, 1.698, 5.158], [4.906, 4.786, 11.366], [7.248, 8.546, 14.111], [6.109, 5.636, 7.79], [7.339, 0.576, 7.518], [8.827, 3.987, 11.054], [2.779, 5.827, 8.395], [5.842, 5.8, 6.203], [6.678, 1.872, 8.285], [9.803, 2.257, 7.963], [6.895, 0.259, 5.96], [4.704, 9.111, 9.513], [9.992, 2.187, 13.604], [-0.173, 3.719, 13.978], [10.271, 7.116, 8.175], [10.006, 3.238, 6.644], [1.029, 8.484, 10.722], [6.106, 3.673, 11.466], [5.298, 10.439, 5.962], [5.577, 5.892, 10.401], [7.493, 2.951, 11.093], [10.113, 4.796, 7.09], [2.876, 5.554, 6.796], [8.895, 7.682, 8.833], [7.299, 2.14, 9.718], [10.132, 10.412, 11.795], [4.142, 9.931, 15.576], [7.623, 3.197, 18.252], [0.219, 2.329, 10.551], [8.03, 8.326, 7.628], [3.588, 4.206, 10.49], [1.516, 6.285, 6.211], [5.266, 0.884, 13.134], [10.489, 9.669, 10.427], [4.183, 9.732, 8.127], [7.729, 1.78, 12.161], [0.881, 2.665, 5.995], [4.234, 6.1, 6.072], [9.185, 8.767, 9.985], [5.98, 7.628, 13.685], [5.34, 10.259, 10.487], [2.467, 5.273, 9.911], [3.01, 3.944, 6.602], [10.464, 6.344, 6.751], [6.355, 4.455, 5.388], [4.367, 0.51, 7.165], [0.57, 4.213, 12.51], [0.413, 0.169, 9.192], [6.329, 6.5, 9.156], [2.219, 2.569, 6.914], [7.271, 3.165, 5.802], [0.447, 1.776, 9.031], [5.764, 7.997, 9.047], [9.401, 7.14, 5.745], [5.075, 1.674, 8.068], [9.061, 2.548, 17.682], [9.261, 10.121, 22.651], [4.084, 1.749, 19.37], [2.37, 0.812, 11.425], [5.761, 8.658, 21.257], [9.317, 5.993, 18.911], [2.261, 0.88, 21.071], [2.262, 3.406, 21.259], [7.511, 0.915, 23.026], [7.598, 8.905, 17.611], [3.617, 9.89, 18.565], [2.45, 4.158, 17.507], [7.51, 7.539, 21.547], [4.009, 6.165, 23.018], [7.641, 4.706, 18.901], [4.454, 3.82, 17.131], [2.261, 10.123, 22.652], [4.012, 8.973, 23.078], [9.259, 0.875, 21.068], [5.485, 0.107, 19.152], [7.492, 2.093, 19.456], [4.527, 4.454, 15.263], [4.41, 4.689, 19.061], [6.382, 3.221, 17.252], [3.747, 8.198, 17.267], [4.011, 0.915, 23.022], [2.261, 8.656, 21.26], [7.117, 6.262, 15.924], [5.762, 6.132, 21.066], [2.501, 5.613, 19.018], [4.011, 2.29, 21.551], [9.261, 3.401, 21.262], [5.761, 4.874, 22.647], [7.508, 3.725, 23.077], [4.009, 7.541, 21.549], [0.504, 3.536, 17.4], [7.51, 8.973, 23.074], [1.879, 8.246, 14.553], [3.978, 7.215, 19.452], [0.512, 3.722, 23.077], [7.563, 7.249, 19.369], [5.762, 10.124, 22.651], [9.262, 8.652, 21.259], [0.508, 6.163, 23.027], [9.307, 0.77, 18.924], [3.537, 7.345, 15.264], [9.264, 6.125, 21.066], [2.205, 0.874, 18.961], [2.255, 6.129, 21.068], [4.012, 3.724, 23.077], [1.992, 9.292, 16.546], [0.423, 8.516, 17.668], [0.51, 7.536, 21.552], [0.37, 7.375, 15.55], [5.753, 6.304, 18.929], [7.625, 9.996, 19.326], [0.511, 8.972, 23.078], [7.51, 6.166, 23.018], [9.345, 9.996, 17.345], [2.26, 4.873, 22.65], [7.51, 2.288, 21.552], [0.218, 7.433, 19.406], [4.812, 6.204, 17.109], [0.511, 2.287, 21.551], [5.761, 3.407, 21.256], [0.663, 10.051, 19.027], [4.135, 1.944, 16.256], [0.553, 4.803, 19.069], [5.764, 0.881, 21.07], [9.261, 4.872, 22.651], [0.509, 0.913, 23.022], [9.652, 5.049, 17.022], [0.527, 2.115, 19.385], [4.503, 5.31, 12.816], [4.005, 10.39, 11.956], [8.636, 7.684, 13.986], [1.506, 1.58, 17.105], [9.27, 4.946, 14.06], [9.787, 6.798, 12.3], [2.447, 1.859, 13.94], [0.858, 3.784, 15.205], [9.079, 6.331, 15.554], [5.664, 0.697, 15.69], [5.667, 8.462, 18.088], [7.144, 1.454, 14.685], [0.926, 0.984, 12.845], [9.089, 7.467, 17.37], [2.512, 0.73, 15.61], [6.401, 0.448, 17.462], [2.922, 4.032, 13.837], [3.112, 8.799, 12.78], [1.158, 10.164, 14.348], [5.312, 6.251, 14.96], [2.102, 7.107, 17.754]]}, "run_times": ["melt and quench of 2 cells with the learned potential PET-MAD, 64 runs (166 atoms): 2,030 to 5,473 s each on 4 vCPUs (AMD EPYC, Intel Xeon).", "r²SCAN relaxation, 126 runs (166 atoms): 122 to 878 s each on 16 vCPUs (AMD EPYC, Intel Xeon).", "HSE06 single point, 4 runs (166 atoms): 543 to 712 s each on 16 vCPUs (AMD EPYC, Intel Xeon)."]}